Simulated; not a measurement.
{"formula": "LaTiO3", "space_group": "Pnma", "property": "a calculation that gave no result", "of": {"calculation": "a search for hops corrected in HSE06", "settings": {"ion": "O", "by": "vacancy", "directions": 1}}, "method": {"name": "a search for hops corrected in HSE06, for the crystal as relaxed in r²SCAN+U (U = 1.4 eV on Ti)", "program": "dft"}, "notes": ["Those differ slightly, which adds to the error of any difference between the runs, and can by itself fail a check.", "The remaining notes are on the crystal's structure and ground state.", "r²SCAN+U can choose the wrong magnetic order, or give one to a crystal that really has none.", "A U can give moments to a compound with one d electron that really has none, as it does the metal SrVO₃, and VO₂, whose ions really pair."], "caution": "The crystal's structure or ground state is in some doubt; see the notes after the results.", "structure": {"cell": {"a": 5.637, "b": 7.963, "c": 5.621}, "sites": [["La", "4c", 0.0517, 0.25, 0.4922], ["Ti", "4a", 0, 0, 0], ["O", "4c", 0.4907, 0.25, 0.585], ["O", "8d", 0.1999, 0.5424, 0.7093]], "relaxed_in": "r²SCAN+U (U = 1.4 eV on Ti)", "starting_structure": "a measured one from the Crystallography Open Database"}, "ground_state": {"method": "r²SCAN+U", "program": "dft", "energy_above_hull_meV_per_atom": 0, "magnetic_order": "antiferromagnetic"}, "notes_on_the_results": {"notes": ["No barrier is given for O by vacancies, since in the vacancy's supercell, atoms over 4.5 Å from the vacancy ended with their orbitals filled otherwise than in the perfect crystal. The search ran in the learned potential PET-OMat, in a supercell of 80 atoms that repeats every 11.2 Å, with the crystal's lattice held. The vacancy is made by removing O²⁻, against a uniform background charge. The lattice is r²SCAN+U's, and HSE06's own could give another barrier. r²SCAN+U by the DFT code ran first, and put the saddle that seems to limit the path at 1.28 eV, with no correction for the cell's size. That isn't HSE06's value. As the potential relaxes it in this supercell, without DFT, the vacancy is lowest at O1. It is 0.02 eV higher at O2. In HSE06, O2 is the lowest, and O1 is 0.13 eV higher. Energies are counted from the vacancy's lowest form, and the potential's values, in the same supercell, are in brackets. Those come from structures that the potential relaxed and DFT didn't. The vacancy's hop calculated in HSE06 is one from O2 to O2, of 2.86 Å in the ac plane, with its saddle at 1.18 eV (1.40). The potential's own energies, on structures that it relaxed and DFT didn't, give 1.40 eV in this supercell. Taken as they stand, DFT's give a path along a at 1.18 eV. That figure fails a check, so it may be far off, and doesn't count as a value. In the supercell the potential has 1.40 eV for the saddle that limits its own easiest path, and on the same structures, with no atom moved, a second potential, MACE-MPA-0, has 1.25 eV.", "The remaining notes are on the crystal's structure and ground state.", "The lowest calculated mixture of competing phases rests on the fitted energy of Ti, with which that metal's compounds are usually off by 0.1 eV for each of its atoms, and seldom by over 0.3. Alloys and other metal-rich compounds of Ti are left out in r²SCAN+U, and one of them might lower the mixture."]}, "run_times": {"this_calculation": ["HSE06 single point, 9 runs (spin-polarised): from 3.3 min (20 atoms, 24 k-points) to 22 min (79 atoms, 1 k-point, charged cell) on 16 vCPUs (AMD EPYC), summing to 2.5 h.", "r²SCAN+U single point, 15 runs (spin-polarised): from 15 s (20 atoms, 24 k-points) to 7.2 min (79 atoms, 1 k-point, charged cell) on 4 vCPUs (AMD EPYC), summing to 34 min.", "The learned potential PET-OMat, relaxations and nudged elastic bands for a vacancy's hops (79 atoms, at least 9 paths, minima and saddles relaxed again with 319 atoms): 6.6 min on 16 vCPUs (AMD EPYC).", "The learned potential PET-OMat, finite-difference Hessian to precondition DFT's steps, 3 runs (79 atoms): 44 to 58 s each on 4 vCPUs, summing to 2.6 min.", "r²SCAN+U single point, with its SCF unconverged (79 atoms, 1 k-point, spin-polarised, charged cell): 12 min on 4 vCPUs (AMD EPYC).", "r²SCAN+U single point (79 atoms, 1 k-point, spin-polarised, charged cell): 6.0 min on 16 vCPUs (AMD EPYC).", "Together these used 47 vCPU-hours."]}}